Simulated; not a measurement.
{"formula": "BiTiGeO6", "space_group": "P-31c", "property": "optical response and colour of a metal", "method": {"name": "r²SCAN", "program": "dft", "known_error": "In our tests on 21 metals, its reflectance near 633 nm missed the measured one by 4 percentage points in the median, but by 19 to 28 in copper, TiN and AuAl₂, and in an earlier test by 38 in VN."}, "notes": ["The spectrum is that of independent particles, without local fields or spin–orbit coupling. The free electrons' damping isn't calculated, but taken as 0.1 eV. The transitions between bands are smeared by 0.1 eV, and their lifetimes, which would smooth peaks and dips, are left out.", "A reflectance is a flat surface's at normal incidence, and the colour is that of its mirror reflection in daylight. They and ε are means over polarisations. The film is free-standing and has that mean ε, and the sunlight is AM1.5G. The sphere is far smaller than the wavelength, and a value for a range is a mean over photon energy.", "Correlation, which makes the electrons of a narrow d band heavier, is left out, so the real plasma energies are probably lower.", "The lowest plasmon is taken as the first energy at which ε₁ rises through zero with an ε₂ under 2, or under 5 if that zero is sharp. The strongest peak of energy loss can lie far higher."], "values": {"unscreened_plasma_energy_of_free_electrons_eV": 2.24, "least_unscreened_plasma_energy_over_polarisations_eV": 1.9, "polarisation_of_plasmon_and_onset": "along c", "lowest_plasmon_eV": 1.07, "interband_onset_eV": null, "width_of_clear_window_above_plasmon_eV": 0.0, "reflectance_percent": {"450 nm": 25, "550 nm": 20, "633 nm": 20, "650 nm": 20}, "permittivity_at_633_nm": {"ε1": 5.9, "ε2": 2.9}, "interband_ε2": {"0.5 eV": 0.81, "0.75 eV": 0.13, "1 eV": 0.46, "1.25 eV": 2.0, "1.5 eV": 1.9, "2 eV": 3.1, "3 eV": 3.4, "5 eV": 5.0}, "colour_CIELAB": {"L*": 53, "a*": 0, "b*": -6, "C*": 6}, "sunlight_absorbed_by_an_opaque_piece_percent": 75, "daylight_through_a_10_nm_film_percent": 68, "width_of_hyperbolic_range_eV": 0.09, "absorption_of_a_small_sphere_in_water_um2_per_um3": {"400 to 700 nm": 12, "700 to 1350 nm": 6.8}, "mean_interband_ε2_from_800_to_2500_nm": 1.0}, "structure": {"cell": {"a": 5.072, "c": 9.393}, "sites": [["Bi", "2b", 0, 0, 0], ["Ti", "2c", "1/3", "2/3", 0.25], ["Ge", "2d", "2/3", "1/3", 0.25], ["O", "12i", 0.0097, 0.3707, 0.6397]], "relaxed_in": "r²SCAN", "starting_structure": "a calculated one from the Alexandria database"}, "ground_state": {"method": "r²SCAN", "program": "dft", "energy_above_hull_meV_per_atom": 85, "magnetic_order": "none"}, "notes_on_the_results": {"notes": ["The free electrons' plasma energy is 2.24 eV (1.9 across c and 2.8 along c). The plasmon is given for light polarised along c, where the crystal conducts best. With the transitions between bands, the lowest plasmon lies at 1.07 eV, where that polarisation's ε₁ rises through zero and ε₂, with the free electrons' part, is 2.0. By axis, the lowest plasmons are: 0.86 eV across c and 1.07 eV along c.", "Up to 8 eV, the mean ε₂ of the transitions between bands has local peaks of 5.6 at 2.7 eV and 5.0 at 5.0 eV. For light polarised along c, the ε₂ of the transitions between bands is already over 1 at 0.3 eV, the lowest energy that is looked at, so no onset is given. But it falls under 1 higher up. Counting only energies below 5 eV, it stays there longest from 0.46 eV, and that stretch ends at 1.03 eV. It is over 1 at the plasmon, so no clear window, in which it would stay under 1, opens there.", "At 633 nm, depending on the polarisation, it reflects 21% across c and 19% along c, a contrast of 2 points.", "Between 0.5 and 5 eV, a small sphere of it in water absorbs with its most prominent peak at 0.73 eV, where its cross-section for each volume is 49 μm² per μm³ and ε is −3.4 + 1.1i for the polarisation that absorbs most. The sphere's plasmon needs ε₁ near −3.5 and a small ε₂.", "From 0.89 eV to 0.98 eV the crystal is hyperbolic: ε₁ is negative for one polarisation and positive for another, and in both larger in size than ε₂. The loss matters least at 0.93 eV, where ε is 1.4 + 0.56i across c and −3.0 + 1.3i along c. Its lower end is set by the positive ε₁, and just beyond it ε is 0.40 + 0.61i across c. Its upper end is set by the negative ε₁, and just beyond it ε is −1.5 + 1.5i along c."]}, "run_times": {"this_property": ["r²SCAN single point with independent-particle optics (18 atoms, 405 k-points, 156 bands, k·p interpolation between the k-points): 30 s on 16 vCPUs (AMD EPYC)."]}}